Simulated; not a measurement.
{"formula": "ZrOsP", "space_group": "P-62m", "property": "vacancy", "of": {"defect": "Zr vacancy", "charge": 0}, "method": {"name": "r²SCAN supercell, relaxed in a fixed cell", "program": "dft", "known_error": "In 25 pure metals the vacancy's energy was 0.3 eV from the measured one on average and up to 1.1 eV off; no alloy or metallic compound was checked, and of magnetic compounds only two oxides, whose O vacancies were 0.3 and 0.9 eV too high."}, "notes": ["It is in a supercell of 54 atoms that repeats every 10.0 Å.", "In the compound the chemical potential of Zr is at most its element's, and wherever it is lower, the vacancy costs less by as much.", "The values leave out spin–orbit coupling.", "The remaining notes are on the crystal's structure and ground state.", "A real form can lie above another if it is made at high pressure or temperature. DFT can also misrank two forms, as r²SCAN puts rutile above anatase, and hcp Co above bcc."], "caution": "The crystal's structure or ground state is in some doubt; see the notes after the results.", "structure": {"cell": {"a": 6.423, "c": 3.864}, "sites": [["Zr", "3f", 0.4168, 0, 0], ["Os", "3g", 0.7535, 0, 0.5], ["P", "1a", 0, 0, 0], ["P", "2d", "1/3", "2/3", 0.5]], "relaxed_in": "r²SCAN", "starting_structure": "a calculated one from the Materials Project"}, "values": {"formation_energy_with_its_atom_put_in_its_element_eV": 2.89, "the_same_with_no_atom_moved_eV": 3.65, "element_as": "ω-Zr (space group P6/mmm, lower in r²SCAN than its usual form)", "change_of_net_moment_muB": 0.0}, "ground_state": {"method": "r²SCAN", "program": "dft", "energy_above_hull_meV_per_atom": 26, "magnetic_order": "none"}, "notes_on_the_results": {"notes": ["Relaxing moves the nearest atoms: 5 P by 0.07 to 0.45 Å inwards; 6 Os by 0.05 to 0.15 Å outwards. The only distance that shortens by 0.4 Å or more, to under 3.6 Å, is Os–Os, from 3.86 to 3.35 Å.", "The vacancy is set against the supercell relaxed without it, which lies 0.03 eV under the undistorted crystal. A learned potential (PET-OMat) gave DFT its first guess, and found no other low minimum by pushing the atoms around this vacancy. From the undistorted crystal, DFT reached the same energy.", "The remaining notes are on the crystal's structure and ground state.", "Another structure of this formula, one from the Materials Project in space group Pnma, lies 15 meV per atom below the crystal."]}, "run_times": {"this_property": ["The learned potential PET-OMat, relaxations of a supercell with a vacancy (53 atoms, 1 defect position): 35 s on 16 vCPUs (AMD EPYC).", "r²SCAN relaxation in a fixed cell, 3 runs (3×3×3 k-mesh): from 36 s (54 atoms, 6 steps) to 49 s (53 atoms, 9 steps) on 16 vCPUs (AMD EPYC), summing to 2.1 min.", "r²SCAN single point, 7 runs: from 21 s (53 atoms, 3×3×3 k-mesh) to 3.2 min (54 atoms, 243 k-points) on 16 vCPUs, summing to 11 min.", "r²SCAN single point, 2 runs (9 atoms): 11 s (162 k-points) and 29 s (1,458 k-points) on 4 vCPUs (Intel Xeon).", "Together these used 3.6 vCPU-hours.", "Its runs, timed or not, include those on the perfect crystal, but not any shared ones behind its element's energy."]}}